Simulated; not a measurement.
{"fragment": "O3", "formula": "O3", "covered_by": "Cl*, 4 in the cell, or 4.0 a nm²", "face": "Rh(111)", "about": "Part of a network of reactions for the thermal atomic layer deposition of Rh on itself. The slab was cut from the crystal at rev-vdW-DF2's lattice (a = 3.811 Å), and is 6.6 Å thick, with its lowest 50% of atoms held. In rev-vdW-DF2's tests of this slab with Cl, CO and an adatom, a finer k-mesh than the energies' moved an energy of adsorption by up to 0.01 eV (0.6%), a wider cell (where the site was the same) by 0.04 eV (2.1%), and more held layers by 0.06 eV (3.0%), where the percentages are of those energies' mean size. The clean slab has no moment in rev-vdW-DF2, but r²SCAN+rVV10 has a magnetic state that is 3 meV an atom lower, which isn't used.", "method": "Plane-wave PAW DFT in our DFT code. rev-vdW-DF2 made the structures and vibrations, from starts that learned potentials proposed, and r²SCAN+rVV10, optB88-vdW and RPBE are single points on those structures. optB88-vdW is close kin to rev-vdW-DF2, so their agreement shows little. RPBE has no dispersion, so it binds large fragments too weakly, to the slab and to each other. A star marks what is adsorbed. Energies are electronic, with no zero-point energy unless they say so. PET-MAD ran with D3 dispersion. The slab is Rh64, with its lowest 32 atoms held, in a cell of 1.01 nm² by 27.5 Å, with a dipole correction. Its k-mesh is 2×2 shifted for structures and 3×3 shifted for energies, which are extrapolated from a Gaussian smearing of 0.2 eV. Each energy had a search for lower electronic states. rev-vdW-DF2's also tested for a magnet, and the other methods have spin only where it found one. In a bond or a structure the slab's atoms are marked (s) and the layer's (l), and z is from the slab's highest atom under the layer alone. Atoms count as bonded within 1.22 times the sum of their covalent radii plus 0.1 Å, and hollows of different stacking aren't told apart. Wavenumbers are with the slab held still, so by the reduced mass the stretch of a bond to one of its atoms is too low, by up to about half where that atom is much the lighter. The layer is held still too, so the stretch of a heavy atom's bond to one of its light atoms can be several times too low. The layer's copies are spectators, and whatever the equation names is added to them. Every structure has that same count, which stay whole on the slab but are arranged anew, and its energy is taken against the layer alone, as its own search arranged it, which needn't be the lowest way. What is added can squeeze the spectators into the rest of a small cell, which can cost more than on a wide face at this coverage. Only a metal atom that is added, bare or in a complex, may bond to spectators, and not if one of its ligands is their like. Any other bond to one counts as another species, and so as another step. Whether such a layer would form, or last at a process's temperature, isn't tested here.", "the_layer_alone_in_rev-vdW-DF2": {"copies_by_their_bonds": {"Cl to 3 Rh": 4}}, "known_errors": ["Against 9 binding energies of H, O and small molecules on Ru, Rh and Ir, derived from measurements, the mean absolute error was 0.33 eV (29% of the mean size) in rev-vdW-DF2, 0.49 (43%) in r²SCAN+rVV10, 0.33 (29%) in optB88-vdW and 0.29 (25%) in RPBE. In rev-vdW-DF2, all of them were too strong. RPBE's error is mostly that of NH₃ and two alkanes, which it binds too weakly or not at all. In rev-vdW-DF2, 7 differences between them of over 0.2 eV (0.61 on average) were 25% off, and 100% had the right sign. So rev-vdW-DF2 missed our pass mark (0.2 eV and 25%, with differences under 50% off and 85% right in sign). Trends between faces are barely tested. No measured case had a halogen, a precursor or a large ligand, or was on Mo or a compound.", "That check is of clean faces. Among spectators only two values were checked, water's binding among O on Ru and CO's barrier to burning among O on Rh (with 0.44 of a layer, against the measured 0.5), and the mean absolute error was 0.18 eV (20% of the mean size) in rev-vdW-DF2, 0.33 (37%) in r²SCAN+rVV10, 0.18 (21%) in optB88-vdW and 0.27 (30%) in RPBE. These are too few for a pass.", "A lower arrangement may exist. A fragment that is no step's reactant has seldom had such a start.", "Of 161 random states and tops on covered faces, a search twice as long from another seed found one lower by over 0.1 eV for 29 (18%), by 1.12 eV at most, and only a higher one for 25. It found one for 1 of the 2 that had none.", "In 14 random cases with no spin in the narrower cells, VASP's r²SCAN+rVV10 gave the saddles' heights over their two ends within 0.008 eV of this program's on average (1.0% of their mean size), and 0.04 eV at worst."], "search": "The learned potential PET-MAD relaxed 56 starts, and then 32 changes to the lowest. The starts brought the free molecule down onto the layer or into a hole in it, or took its poses from the clean face, so a lower form may lie behind a barrier. Some were set aside, as it broke up (30 starts). Another learned potential relaxed the lowest again. DFT relaxed 6 of the proposed structures.", "reaction": "O3(g) → O3*", "its_energy_eV": {"covered": {"rev-vdW-DF2": -2.48, "r²SCAN+rVV10": -2.83, "optB88-vdW": -2.58, "RPBE": -1.45, "range": "1.38 eV, 59% of their mean size (0.35 eV without RPBE)", "signs": "agree"}}, "in_rev-vdW-DF2": {"bonded": "O to 1 Rh; O to 2 Rh", "bonds_to_the_slab_Å": {"O1–Rh(s)": [1.96], "O3–Rh(s)": [2.07, 2.21]}, "own_bonds_Å": {"O1–O2": 1.4, "O2–O3": 1.43}, "bader_charge_e": -0.78, "bader_charges_e": {"O1": -0.37, "O2": 0.02, "O3": -0.42}, "work_function_eV": {"the_layer_alone": 5.21, "with_it": 5.57}, "wavenumbers_cm-1": "98 125 152 255 325 355 426 600 780", "to_the_nearest_spectators_Å": ["O1–Cl(l) 3.19", "O2–Cl(l) 3.30", "O3–Cl(l) 3.83"], "structure_Å": "O1 0.00 0.00 1.97; O2 -0.06 1.25 2.61; O3 -0.04 2.34 1.69; Rh(s) 0.10 -0.06 0.01; Rh(s) 1.42 2.32 0.02; Rh(s) -1.24 2.31 0.00; Cl(l) 0.10 -3.19 1.84; Cl(l) 3.17 1.31 1.94; Cl(l) 0.10 6.17 1.84"}, "notes": ["On the clean face it relaxed to O2* + O*."], "doubts": ["Some of these results are doubtful; see the notes after them."], "notes_on_the_results": {"doubts": ["In rev-vdW-DF2 5 of 6 starts of O3* didn't stay as they were. The lowest of those became O2* + O*, 2.04 eV below the given state, which may be short-lived.", "On PET-MAD 30 of 56 starts of O3* broke up, so it may split where it reaches the slab, as most of those starts put it in a ready hole in the layer. Its state is only the lowest that stayed whole."]}, "run_times": ["a search for a fragment's layers with the learned potential PET-MAD (80 atoms): 1,320 s on 16 vCPUs (AMD EPYC).", "anneals by molecular dynamics, and relaxations with a learned potential, and not DFT (68 atoms): 90 s on one shared H100.", "relaxations with a learned potential, and not DFT, 2 runs (68 to 71 atoms): 1 to 2 s each on one shared H100.", "rev-vdW-DF2 relaxation of a slab in our DFT code, 15 runs (68 to 71 atoms): 31 to 655 s each on 16 vCPUs (AMD EPYC, Intel Xeon).", "rev-vdW-DF2 single point on a slab in our DFT code, with a search for lower electronic states, 9 runs (68 to 71 atoms): 21 to 934 s each on 16 vCPUs (AMD EPYC, Intel Xeon).", "a search for a fragment's poses with the learned potential PET-MAD (67 atoms): 278 s on 16 vCPUs (AMD EPYC).", "a search for a fragment's poses among spectators with the learned potential PET-MAD (71 atoms): 564 s on 16 vCPUs (AMD EPYC).", "r²SCAN+rVV10 single point on a slab in our DFT code, with a search for lower electronic states, 5 runs (68 to 71 atoms): 103 to 452 s each on 16 vCPUs (AMD EPYC, Intel Xeon).", "optB88-vdW single point on a slab in our DFT code, with a search for lower electronic states, 5 runs (68 to 71 atoms): 36 to 645 s each on 16 vCPUs (AMD EPYC, Intel Xeon).", "RPBE single point on a slab in our DFT code, with a search for lower electronic states, 5 runs (68 to 71 atoms): 30 to 315 s each on 16 vCPUs (AMD EPYC, Intel Xeon).", "rev-vdW-DF2 relaxation with a molecule's height held in our DFT code, with the learned potential PET-MAD choosing the steps, 2 runs (71 atoms): 94 to 156 s each on 16 vCPUs (AMD EPYC, Intel Xeon).", "rev-vdW-DF2 force constants of an adsorbate by finite differences in our DFT code (71 atoms): 596 s on 16 vCPUs (Intel Xeon)."]}